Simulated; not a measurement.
{"material": "amorphous Ge₅₂Zr₂₅La₂₃ oxide", "family": "optical oxide films and glasses", "design": {"base": "Ge", "second": "La", "second_percent": 23, "third": "Zr", "third_percent": 25, "fourth": null, "fourth_percent": 0}, "nominal_atomic_percent": {"Ge": 18.02, "La": 7.97, "O": 65.34, "Zr": 8.67}, "method": "One cell of this glass, which learned potentials quenched from the melt and DFT then relaxed. One cell's values scatter about the glass's. Springs kept the hot anions from pairing. So fast a quench leaves more disorder than a real glass has, and the composition may really crystallise or unmix. VASP then calculated the cells in r²SCAN+rVV10 at one k-point, without spin. A cell counts as relaxed if no force is over 0.15 eV/Å. A learned potential proposes how the ions follow a strain or a field, and directions in which it slides are pinned. That can leave one cell's modulus a fifth too high. The moduli are Voigt's averages, an upper bound. Neighbours are counted within 1.32 times the cation's usual distance to its three nearest anions, and their means are over the cations. The mean bond length averages each kind of bond's median. The formation energy is from the elements' crystals and molecules, whose runs had their own cutoff and k-meshes, with no correction. The electrons' responses are plain r²SCAN's. The spectrum is of independent electrons on a finer mesh, with the empty bands raised by HSE06's shift. Tauc's line is fitted where α is 30,000 to 200,000 per cm, and no gap is given where it ends well below the cells' lowest transitions. The index is at 633 nm, from ε∞ in a finite field, with that spectrum's dispersion.", "check_against_measurements": {"summary": "Against measurements on dense films and bulk glasses of oxides and oxynitrides, this method's mean error, and its root-mean-square error in a change, were: density 1% low and 5% (45 cases); Young's modulus 18% low and 21% (29 cases); index 1% high and 3% (34 cases); dielectric constant κ 3% low and 37% (76 cases); Tauc gap 13% low and 23% (31 cases, and 1 with no value). Over amorphous materials of all sorts, they were 1% high and 2% for 50 bond lengths, and 1% high and 13% for 53 coordination numbers. No formation energy or thermal conductivity was compared.", "properties": {"density": {"bar": "met", "least_change_taken_as_resolved": "12%"}, "Young's modulus": {"bar": "missed, with an error in a change of 21% (23% among films), against a bar of 11% and 64% for predicting no change", "least_change_taken_as_resolved": "26%"}, "refractive index": {"bar": "missed, with an error in a change of 4.1% among films, against a bar of 3.5% and 19% for predicting no change", "least_change_taken_as_resolved": "7%"}, "dielectric constant κ": {"bar": "missed, with an error in a change of 37% (45% among films), against a bar of 15% and 90% for predicting no change", "least_change_taken_as_resolved": "57%"}, "Tauc gap": {"bar": "missed, with an error in a change of 23%, against a bar of 9% and 39% for predicting no change", "least_change_taken_as_resolved": "26%"}, "mean bond length": {"bar": "missed, with an error in a change of 2.7% among films, against a bar of 2% and 22% for predicting no change", "least_change_taken_as_resolved": "4%"}, "mean coordination number": {"bar": "missed, with an error in a change of 13% (15% among films), against a bar of 10% and 69% for predicting no change", "least_change_taken_as_resolved": "17%"}}}, "atoms_in_the_cell": {"Ge": 18, "La": 8, "O": 66, "Zr": 9}, "density_g_per_cm3": 5.149, "youngs_modulus_gpa": 76.59, "mean_coordination": 5.514, "mean_bond_length_angstrom": 2.102, "formation_energy_ev_per_atom": -2.687, "static_dielectric_constant": 17.123, "refractive_index": 1.939, "tauc_gap_ev": 5.123, "bulk_modulus_gpa": 75.424, "shear_modulus_gpa": 28.777, "electronic_dielectric_constant": 3.657, "hse06_gap_between_levels_at_gamma_ev": 4.619, "failures": [], "structure_from_the_learned_potential": {"cubic_cell_side_angstrom": 11.157, "positions_angstrom": {"Ge": [[4.835, 1.438, 9.859], [10.2, 1.853, 10.29], [5.937, 1.275, 6.87], [0.171, 9.411, 6.816], [1.072, 3.254, 4.615], [6.458, 6.928, 2.168], [10.387, 9.1, 9.622], [4.193, 3.501, 5.4], [8.361, 4.39, 9.2], [10.9, 6.106, 9.862], [2.685, 7.933, 7.097], [5.124, 4.411, 10.713], [1.707, 10.577, 0.286], [8.195, 4.52, 6.474], [7.913, 0.243, 0.126], [8.414, 10.873, 3.302], [4.721, 1.259, 2.112], [0.528, 4.95, 1.489]], "La": [[7.114, 7.408, 10.153], [10.046, 8.351, 1.836], [8.309, 8.139, 5.232], [5.354, 6.218, 7.039], [3.041, 7.017, 10.46], [1.913, 3.33, 8.352], [4.867, 9.467, 4.629], [9.945, 1.549, 6.676]], "O": [[4.865, 8.49, 9.908], [2.679, 10.125, 4.787], [9.116, 8.571, 10.647], [5.15, 5.83, 9.661], [2.663, 7.25, 5.493], [2.151, 1.038, 11.044], [0.986, 8.546, 3.124], [6.028, 1.369, 3.217], [10.667, 1.553, 0.76], [0.217, 3.548, 2.97], [0.609, 4.908, 9.025], [5.188, 3.748, 3.97], [9.336, 3.413, 10.45], [6.939, 3.964, 10.196], [0.482, 6.413, 0.309], [0.015, 1.882, 8.85], [0.124, 7.649, 9.116], [5.644, 3.783, 1.177], [1.83, 5.695, 2.55], [1.245, 10.962, 1.949], [10.117, 9.858, 8.058], [3.785, 4.395, 6.815], [4.318, 8.592, 7.104], [6.102, 7.578, 5.344], [7.179, 10.031, 4.198], [11.038, 8.016, 5.845], [3.398, 2.398, 2.107], [7.475, 1.5, 6.136], [8.721, 5.85, 5.463], [1.714, 9.288, 7.64], [2.878, 9.287, 0.239], [0.37, 4.96, 4.955], [6.987, 8.417, 8.06], [0.876, 2.693, 6.292], [0.216, 9.865, 10.85], [9.019, 3.546, 7.794], [6.118, 1.531, 8.615], [5.242, 0.995, 0.385], [8.729, 1.337, 3.766], [1.147, 1.516, 3.844], [2.875, 6.654, 8.239], [4.514, 1.878, 6.015], [9.862, 9.878, 3.624], [4.174, 3.062, 9.829], [9.119, 3.385, 5.266], [0.032, 10.85, 5.839], [5.812, 8.309, 1.211], [10.302, 6.763, 3.527], [6.589, 4.0, 5.976], [7.174, 5.915, 0.896], [5.614, 10.745, 6.62], [7.731, 1.84, 0.821], [4.357, 10.681, 2.229], [9.064, 0.504, 9.963], [9.858, 4.938, 1.614], [1.27, 3.685, 0.57], [7.876, 7.509, 2.964], [8.355, 10.427, 1.545], [4.987, 6.235, 2.814], [4.205, 11.018, 9.494], [9.161, 5.882, 9.87], [2.763, 3.782, 4.329], [6.724, 10.336, 10.471], [7.517, 5.491, 7.961], [7.885, 4.039, 3.032], [3.664, 5.103, 0.465]], "Zr": [[5.516, 9.658, 8.335], [7.909, 3.835, 1.0], [9.703, 4.864, 3.799], [1.024, 10.501, 3.965], [1.054, 6.902, 4.271], [1.229, 1.952, 1.72], [7.164, 2.649, 4.322], [4.894, 9.894, 0.356], [3.914, 4.564, 2.442]]}}, "structure_relaxed_by_dft": {"cubic_cell_side_angstrom": 11.148, "positions_angstrom": {"Ge": [[4.806, 1.428, 9.855], [10.189, 1.843, 10.287], [5.953, 1.276, 6.873], [0.174, 9.419, 6.809], [1.082, 3.252, 4.611], [6.456, 6.912, 2.176], [10.356, 9.123, 9.619], [4.213, 3.497, 5.402], [8.345, 4.383, 9.198], [10.889, 6.119, 9.851], [2.689, 7.957, 7.076], [5.112, 4.403, 10.706], [1.715, 10.589, 0.266], [8.174, 4.514, 6.471], [7.889, 0.234, 0.119], [8.41, 10.867, 3.296], [4.721, 1.253, 2.111], [0.525, 4.949, 1.486]], "La": [[7.101, 7.387, 10.135], [10.031, 8.335, 1.831], [8.296, 8.133, 5.254], [5.324, 6.221, 7.059], [3.023, 7.016, 10.443], [1.91, 3.32, 8.357], [4.862, 9.456, 4.63], [9.944, 1.557, 6.67]], "O": [[4.868, 8.474, 9.89], [2.656, 10.091, 4.814], [9.094, 8.568, 10.652], [5.134, 5.825, 9.644], [2.674, 7.247, 5.48], [2.174, 1.061, 11.01], [0.997, 8.532, 3.102], [6.039, 1.35, 3.211], [10.67, 1.524, 0.763], [0.221, 3.544, 2.957], [0.638, 4.932, 9.025], [5.199, 3.722, 3.952], [9.324, 3.407, 10.448], [6.92, 3.956, 10.196], [0.469, 6.428, 0.317], [0.013, 1.88, 8.841], [0.108, 7.67, 9.102], [5.629, 3.765, 1.186], [1.828, 5.689, 2.554], [1.289, 10.965, 1.942], [10.088, 9.863, 8.037], [3.778, 4.384, 6.819], [4.325, 8.608, 7.092], [6.096, 7.569, 5.342], [7.187, 10.028, 4.217], [11.036, 8.02, 5.832], [3.394, 2.391, 2.1], [7.495, 1.494, 6.14], [8.711, 5.846, 5.462], [1.715, 9.31, 7.637], [2.875, 9.281, 0.226], [0.375, 4.954, 4.946], [6.999, 8.402, 8.041], [0.89, 2.694, 6.295], [0.206, 9.881, 10.845], [9.004, 3.543, 7.787], [6.112, 1.531, 8.622], [5.241, 0.983, 0.383], [8.738, 1.343, 3.757], [1.15, 1.515, 3.841], [2.877, 6.672, 8.222], [4.523, 1.867, 6.017], [9.87, 9.878, 3.608], [4.151, 3.061, 9.814], [9.105, 3.388, 5.256], [0.029, 10.855, 5.826], [5.796, 8.283, 1.213], [10.292, 6.76, 3.534], [6.563, 3.973, 5.974], [7.16, 5.896, 0.898], [5.639, 10.732, 6.614], [7.727, 1.829, 0.828], [4.357, 10.657, 2.236], [9.053, 0.489, 9.95], [9.842, 4.938, 1.615], [1.265, 3.684, 0.549], [7.875, 7.501, 2.97], [8.314, 10.4, 1.543], [4.982, 6.225, 2.833], [4.185, 10.997, 9.465], [9.149, 5.881, 9.857], [2.778, 3.78, 4.328], [6.705, 10.312, 10.438], [7.49, 5.479, 7.956], [7.87, 4.041, 3.031], [3.658, 5.108, 0.473]], "Zr": [[5.534, 9.662, 8.34], [7.897, 3.823, 1.004], [9.695, 4.86, 3.793], [1.019, 10.485, 3.945], [1.058, 6.894, 4.271], [1.236, 1.965, 1.717], [7.165, 2.642, 4.314], [4.889, 9.872, 0.361], [3.911, 4.559, 2.449]]}}, "run_times": ["melt and quench on the learned potential PET-MAD-S 1.6 (with VASP's single points, to correct its pressure), 6 runs (98 to 101 atoms): 8,271 to 15,157 s each on 4 vCPUs (AMD EPYC).", "r²SCAN+rVV10 relaxation in VASP, 6 runs (98 to 101 atoms): 642 to 3,474 s each on 16 vCPUs (AMD EPYC, Intel Xeon).", "r²SCAN response to a field in VASP, 4 runs (98 to 101 atoms): 3,065 to 4,583 s each on 16 vCPUs (AMD EPYC, Intel Xeon).", "r²SCAN+rVV10 force constants in VASP, 4 runs (98 to 101 atoms): 1,588 to 3,359 s each on 16 vCPUs (AMD EPYC, Intel Xeon).", "r²SCAN+rVV10 elastic constants in VASP, 6 runs (98 to 101 atoms): 2,602 to 4,430 s each on 16 vCPUs (AMD EPYC, Intel Xeon).", "HSE06 levels in VASP, 4 runs (98 to 101 atoms): 509 to 661 s each on 16 vCPUs (AMD EPYC).", "r²SCAN optical spectrum in VASP, 4 runs (98 to 101 atoms): 817 to 1,579 s each on 16 vCPUs (AMD EPYC, Intel Xeon)."]}